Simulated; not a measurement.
{"formula": "TiCd", "space_group": "P4/nmm", "property": "plasma frequency and Fermi velocity", "method": {"name": "r²SCAN", "program": "The DFT code and BoltzTraP2 26.3.1", "known_error": "In our tests on 28 metals, its plasma frequencies missed the measured ones by 13% in the median and were mostly too high, most of all in the magnets Fe and FeSn, at 1.7 and 2.6 times the measured."}, "notes": ["BoltzTraP2 interpolated the bands from 243 irreducible k-points. The sums over the Fermi surface are at 300 K, without spin–orbit coupling. The plasma frequency is Drude's, unscreened. All electrons are taken to have one mean free path λ, which isn't calculated. Correlations that make electrons heavier are left out.", "These are the figures of the magnetic order that is given, and can change much with that order."], "caution": "The crystal's structure or ground state is in some doubt; see the notes after the results.", "structure": {"origin_choice": 2, "cell": {"a": 2.873, "c": 9.115}, "sites": [["Ti", "2c", 0.25, 0.25, 0.1124], ["Cd", "2c", 0.25, 0.25, 0.6328]], "relaxed_in": "r²SCAN", "starting_structure": "a measured one from the Crystallography Open Database"}, "values": {"plasma_frequency_eV": 4.21, "rms_fermi_velocity_1e5_m_per_s": 4.57, "resistivity_times_mean_free_path_1e-16_ohm_m2": 16.0, "lowest_plasma_frequency_eV": 3.78, "highest_plasma_frequency_eV": 4.41, "resistivity_times_mean_free_path_along_best_axis_1e-16_ohm_m2": 14.4, "resistivity_times_mean_free_path_along_worst_axis_1e-16_ohm_m2": 20.6}, "ground_state": {"method": "r²SCAN", "program": "dft", "energy_above_hull_meV_per_atom": 0, "magnetic_order": "antiferromagnetic"}, "notes_on_the_results": {"notes": ["The plasma frequency is 4.41 eV in the ab plane and 3.78 along c, with a root mean square of 4.21. On their own k-mesh, these sums have 0.61 states per eV and atom at the Fermi level.", "The resistivity times λ is 14.4 × 10⁻¹⁶ Ω m² in the ab plane and 20.6 along c, with a harmonic mean of 16.0.", "The remaining notes are on the crystal's structure and ground state.", "Only some starts reach its moments, and DFT often gives such a metal moments that the real one lacks, so this one's may not be real."]}, "run_times": {"this_property": ["r²SCAN single point with band energies, 2 runs (4 atoms, 2,890 k-points, spin-polarised): 11 s (bands at 110 k-points) and 25 s (bands at 243 k-points) on 16 vCPUs.", "r²SCAN single point with band energies (4 atoms, 2,890 k-points, bands at 320 k-points, spin-polarised): 43 s on 4 vCPUs (AMD EPYC 9R45).", "BoltzTraP2, band interpolation and Boltzmann transport, 2 runs (4 atoms, 6 bands): 13 s (110 irreducible k-points) and 14 s (243 irreducible k-points) on 4 vCPUs (AMD EPYC).", "Together these used 14 vCPU-minutes."]}}